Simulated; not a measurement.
{"material": "amorphous Al₇₀B₂₅Zr₅ oxynitride with 23% N", "nominal_atomic_percent": {"Al": 29.56, "B": 10.56, "N": 13.29, "O": 44.48, "Zr": 2.11}, "how_its_cells_were_made": "The learned potential PET-MAD-S 1.6 cooled 6 melts of about 98 atoms (starting temperature 3200 to 4000 K) at 89 to 110 K/ps, with its pressure corrected to DFT's, to 45% of their starting temperature, and then to 300 K in a few ps. VASP, in r²SCAN+rVV10 without spin, then relaxed each glass's atoms and volume at 0 K. Springs kept the hot anions from pairing. So fast a quench leaves more disorder than a real glass has, and the composition may really crystallise or unmix.", "caution": "Some of these results are doubtful; see the notes after them.", "cells": 6, "density": {"method": "The volume that VASP's r²SCAN+rVV10 gave after the learned potential's quench.", "known_error": "It was 4% from the measured density (root mean square) in 45 oxide glasses and dense films.", "g_per_cm3": 3.04}, "thermal_conductivity": {"method": "Calculated by the harmonic theory of Allen and Feldman, in r²SCAN+rVV10 without spin, by our plane-wave PAW DFT code. That relaxed each cell's atoms again at its volume, to 0.003 eV/Å, and found its force constants by perturbation theory, at 500 eV and Γ. They were interpolated to 4×4×4 wavevectors, with the long-ranged forces of the Born charges. A mode's diffusivity sums its couplings to the others by the heat flux, and we gave that sum's delta function a Gaussian's standard deviation of 1.6 to 1.7 meV, which is four spacings of the lower half of the modes. The modes have Bose–Einstein statistics, and the structure is frozen at every temperature. Anharmonicity, the long free paths of sound waves, any electrons' heat and a film's interfaces are left out.", "known_error": "It usually reads low, and it failed its check on films. For about 55 bulk oxide glasses at room temperature, it gave a median 0.8 of the measured value, and 0.65 to 1.1 for eight in ten. About a quarter of those were measured as diffusivities, which we multiplied by our own heat capacities. For 19 oxide and nitride films the median was 0.8 too, but that range was 0.5 to 1.6, and it predicted the changes between one laboratory's films no better than assuming none. In–Zn and In–Ga–Zn oxides read 0.45 to 0.75, and no oxide of Hf or Zr could be checked. Other temperatures are nearly unchecked, and the cold values can be much lower still, as Si₃N₄'s was at 100 K.", "numerical_tests": "In tests on three to fourteen oxide cells each, other k-points, a higher cutoff or HSE06 moved the value at 300 K by under 2%. Twice the atoms moved Al₂O₃'s by 2%, and SiO₂'s by −1 ± 8%. VASP's force constants, with our own sum, agreed within 3% in two cells.", "at_300_k_w_per_m_k": 1.2, "its_standard_error_over_the_cells": 0.04, "by_cell_at_300_k_w_per_m_k": {"1": 1.09, "2": 1.19, "3": 1.09, "4": 1.29, "5": 1.28, "6": 1.28}, "thermal_diffusivity_at_300_k_mm2_per_s": 0.524, "by_temperature_w_per_m_k": {"100 K": 0.486, "150 K": 0.75, "200 K": 0.95, "250 K": 1.1, "300 K": 1.2, "400 K": 1.34, "500 K": 1.43, "600 K": 1.48}}, "minimum_thermal_conductivity": {"method": "Cahill and Pohl's formula, for comparison, with the speeds of sound from Voigt's averages of VASP's r²SCAN+rVV10 elastic constants. For those a learned potential proposed how the ions follow a strain.", "known_error": "For about 75 oxides and nitrides, the value at 300 K was a median 1.0 times the measured one, and 0.7 to 1.6 for eight in ten. Such cells' Young's moduli average about a fifth under the measured ones, so the speeds are probably a tenth low.", "longitudinal_and_transverse_speeds_km_per_s": [7.91, 4.34], "at_300_k_w_per_m_k": 1.4, "at_high_temperature_w_per_m_k": 1.9}, "thermodynamics": {"method": "Our harmonic sums over the same r²SCAN+rVV10 modes of our DFT code, at constant volume.", "known_error": "They weren't checked against measurements. They leave out anharmonicity, expansion, the glass transition and the configurational entropy.", "heat_capacity_j_per_g_k": {"100 K": 0.22, "150 K": 0.384, "200 K": 0.531, "250 K": 0.655, "300 K": 0.756, "400 K": 0.902, "500 K": 0.997, "600 K": 1.06}, "vibrational_entropy_at_300_k_j_per_k_and_mole_of_atoms": 12.5, "zero_point_energy_mev_per_atom": 101.0}, "vibrations": {"method": "Our sums over the same harmonic r²SCAN+rVV10 modes and Allen–Feldman diffusivities of our DFT code, with the cells pooled. A participation ratio is 1 where all atoms share a mode's energy equally.", "known_error": "They weren't checked against measurements. In four cells of various glasses, VASP's wavenumbers agreed within about 5 cm⁻¹ (root mean square). So small a cell describes the lowest band poorly, and overstates a localised mode's participation ratio.", "columns": ["per cent of the modes", "their mean diffusivity in mm²/s", "per cent of the conductivity at 300 K", "their mean participation ratio at Γ", "per cent of the infrared intensity at Γ, by the Born charges of every cell"], "by_wavenumber_per_cm": {"0 to 100": [2.5, 1.219, 9.4, 0.25, 0.3], "100 to 200": [10.3, 0.731, 22.7, 0.4, 1.6], "200 to 300": [13.5, 0.63, 23.9, 0.46, 3.6], "300 to 400": [12.9, 0.537, 17.4, 0.45, 6.1], "400 to 500": [10.8, 0.455, 10.7, 0.44, 7.5], "500 to 600": [10.5, 0.363, 7.0, 0.4, 11.4], "600 to 700": [10.8, 0.266, 4.3, 0.34, 14.8], "700 to 800": [9.6, 0.232, 2.7, 0.27, 15.3], "800 to 900": [6.6, 0.218, 1.3, 0.18, 8.8], "900 to 1000": [4.5, 0.125, 0.4, 0.11, 5.0], "1000 to 1100": [1.7, 0.071, 0.1, 0.07, 3.0], "1100 to 1200": [1.9, 0.104, 0.1, 0.06, 5.6], "1200 to 1300": [1.5, 0.109, 0.0, 0.05, 5.3], "1300 to 1400": [1.4, 0.094, 0.0, 0.05, 5.7], "1400 to 1500": [1.0, 0.122, 0.0, 0.04, 4.4], "1500 to 1600": [0.1, 0.086, 0.0, 0.02, 0.4], "1700 to 1800": [0.1, 0.013, 0.0, 0.02, 0.2], "1800 to 1900": [0.1, 0.048, 0.0, 0.02, 0.4], "1900 to 2000": [0.1, 0.02, 0.0, 0.02, 0.6]}}, "dielectric_response": {"method": "Perturbation theory in r²SCAN+rVV10 by our DFT code, on a shifted 2×2×2 mesh, with the ions' part from the harmonic modes at Γ. One soft mode can dominate that part in a cell, so these are medians over every cell.", "known_error": "These weren't themselves checked against measurements. In 356 oxide cells both constants were a median 2% above those of a method in VASP, whose static constant erred by about 25% against measured oxides. That one was 1.6 to 1.8 times too high for five of nine films with much La or Zr, and only 0.4 to 0.6 of the four highest measured constants, those of Nb₂O₅, SrTa₂O₆, LaLuO₃ and a bismuth borate.", "electronic_dielectric_constant": 3.17, "static_dielectric_constant": 8.63, "mean_born_charges_e": {"Al": 2.77, "B": 2.06, "N": -2.15, "O": -1.9, "Zr": 4.55}}, "notes_on_the_results": {"caution": ["In these cells, as last relaxed in r²SCAN+rVV10 by our DFT code, boron has only two neighbours within 2 Å at 4 of 62 sites. The learned potential's fast quench often leaves such atoms, which a real glass needn't have. In r²SCAN+rVV10, cells with them typically have a harmonic mode at 1,800 to 2,100 cm⁻¹, which cells without them lack."]}, "run_times": ["r²SCAN+rVV10 relaxation, perturbation theory with a field and Allen–Feldman sums in our DFT code, 6 runs (97 to 102 atoms): 299 to 436 s each on 16 vCPUs (AMD EPYC)."]}